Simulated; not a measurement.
{"material": "amorphous SiO₂/largely crystalline HfO₂ with an oxide layer of 75% Sn and 25% Sr", "family": "dipole layers between amorphous silica and largely crystalline hafnia", "design": {"dopant": "Sr", "codopant": "Sn", "share": 75}, "added_cations_1e14_per_cm2": {"Sn": 5.44, "Sr": 1.81}, "method": "Learned potentials made this structure. NEP89 quenched the two films, and PET-MAD relaxed them, and then, with every mass set to 25 u, melted the middle of the stack at 5000 K, held it at 3200 K for 4.5 ps, cooled it to 1400 K in 9 ps and then to 100 K, and relaxed it. r²SCAN at 500 eV (PAW, Γ point, dipole correction) then relaxed it for up to 12 steps, towards 0.12 eV/Å. Atoms tagged 0 stayed where the potentials put them, and those tagged 2 moved as one body. The undoped stacks' and crystalline oxides' values were calculated beforehand in the DFT code, with the same PAW files. A threshold shift is the vacuum step of a blank, which is the same stack with a layer of HfO₂, less this stack's.", "check_against_measurements": "This method missed its check: for six elements, differences between mean shifts were 0.32 V off, where 0.25 was allowed and predicting no change gives 0.44. That supports a large change's direction, and not its size. The other quantities are unchecked. No measured shift was compared for Sn. Measured with Sr alone, in other stacks: the most negative of five caps of unknown dose (Kirsch et al., Applied Physics Letters, 2008), whose shifts were 0.25 to 0.6 V in size (Sivasubramani et al., VLSI Symposium 2007).", "limits": "There is no silicon channel, gate metal or fixed charge, and the layer was put at the interface by hand. The potentials have no explicit long-range electrostatics. PET-MAD's energies favour large dipoles more than r²SCAN's do, so it probably exaggerates differences between layers. The slab's free faces can set its gap. The melt's height is fixed by an assumed volume for each oxide, which the added thickness mostly repeats.", "note": "This is one small glass. Its step scatters from glass to glass by 0.6 to 1.2 V, depending on the layer, so only the mean of many is a prediction. A state's shares are as the DFT code divides it among the atoms, and another division would give other shares.", "zero_of_the_shifts": "The blank only adds HfO₂ to HfO₂, which should shift nothing, yet its vacuum step lies 0.26 ± 0.05 V from that of the stack with no layer, for an unknown cause. So the zero of these shifts is unsure by about that much, and those from the blank were mostly more negative than the measured ones.", "threshold_shift_of_all_cells_V": {"mean": -0.288, "standard_error": 0.073, "cells": 123, "mean_from_the_stack_with_no_layer": -0.022}, "r2SCAN": {"vacuum_step_hafnia_less_silica_eV": -1.289, "slab_gap_eV": 3.413, "highest_filled_state_shares": {"Si": 0.0, "O": 0.94, "Hf": 0.05, "Sn": 0.0, "Sr": 0.01}, "lowest_empty_state_shares": {"Si": 0.03, "O": 0.61, "Hf": 0.07, "Sn": 0.27, "Sr": 0.02}, "threshold_shift_V": -0.803, "largest_force_left_eV_per_angstrom": 0.082, "dopants": {"Sn": {"effective_coordination_number": 5.28, "oxygen_bond_angstrom": 2.033, "share_of_its_oxygens_on_Si": 0.38, "share_of_its_oxygens_on_Hf": 0.62}, "Sr": {"effective_coordination_number": 6.15, "oxygen_bond_angstrom": 2.635, "share_of_its_oxygens_on_Si": 0.46, "share_of_its_oxygens_on_Hf": 0.62}}, "Si_O_Si_bridges": 41, "oxygens_on_one_Si": 14, "O_O_bonds": 0}, "structure_from_the_learned_potentials": {"cell_angstrom": [10.5, 10.5, 29.0], "elements": "Si O Si Si Si O O O O Si O O Si O O O O O Si O O Si O O Si Si O Si O Si O O O O Si O O Si O Si O O O Si Si O Si Si Si O Si O O O Si O O O O O O O O Si O O O O O Si O O O Hf Hf Hf Hf Hf Hf O Hf O Hf O O O O O Hf Hf O O O O Hf O O O Hf O O O O O Hf O O O O Hf Hf Hf Hf O O O O O O O O Hf O Hf O O O Hf O O O O Hf O O O O Hf O Hf O O Hf O Sn Sr O O O Sn O O Sn Sn O Sn O O O Sn O O O O Sr O", "tags": "1111011000111011111000110010011000100100011110010011110001100100001101111212212111112121222112222111121212112122121122111121122111221122222212221111111111111111111111", "positions_angstrom": [[9.608, 8.515, 11.895], [9.863, 10.119, 11.748], [5.742, 9.09, 10.861], [2.628, 7.843, 9.208], [8.864, 7.868, 6.232], [10.363, 2.312, 11.683], [1.833, 7.302, 10.498], [5.533, 2.681, 6.57], [7.373, 4.471, 5.93], [2.384, 2.802, 8.785], [0.337, 7.566, 12.504], [9.217, 4.049, 10.188], [4.74, 3.378, 13.813], [10.433, 10.126, 8.461], [3.158, 9.388, 9.222], [8.91, 1.157, 9.735], [9.041, 7.942, 10.489], [3.182, 1.593, 9.549], [7.933, 7.558, 9.308], [9.747, 3.645, 5.281], [7.304, 3.575, 8.374], [9.928, 2.061, 5.661], [4.57, 8.055, 11.249], [1.573, 4.234, 16.117], [4.35, 5.27, 8.69], [6.373, 3.944, 7.08], [0.444, 5.696, 18.011], [0.784, 9.171, 7.448], [3.167, 4.187, 8.57], [1.458, 6.477, 11.824], [0.704, 5.026, 11.576], [6.188, 0.344, 5.551], [8.029, 0.079, 7.396], [1.421, 7.861, 8.134], [0.147, 3.681, 10.831], [2.064, 2.247, 7.322], [4.922, 0.519, 7.904], [7.225, 2.094, 13.345], [10.311, 8.581, 6.311], [8.949, 4.845, 6.062], [3.718, 6.763, 8.769], [0.797, 6.64, 15.61], [8.674, 8.321, 13.319], [8.453, 4.602, 8.908], [4.051, 0.255, 9.245], [1.906, 10.106, 6.765], [2.13, 1.106, 6.189], [9.304, 1.116, 11.313], [5.07, 1.144, 6.403], [5.334, 5.141, 7.421], [6.952, 8.523, 13.45], [6.7, 9.417, 12.127], [5.132, 0.011, 10.417], [7.739, 5.965, 9.413], [7.746, 10.481, 5.791], [3.649, 1.097, 5.605], [9.071, 6.394, 5.557], [4.995, 5.16, 10.205], [5.632, 2.162, 13.197], [9.815, 1.931, 7.29], [0.899, 1.515, 5.19], [7.673, 1.262, 14.664], [9.45, 4.824, 7.619], [9.256, 0.728, 8.229], [8.181, 7.773, 7.717], [7.981, 8.925, 5.351], [3.203, 2.883, 13.922], [7.916, 1.457, 12.05], [8.751, 1.072, 5.073], [0.426, 5.284, 16.398], [6.631, 8.424, 9.671], [1.101, 3.205, 9.636], [7.058, 8.847, 17.92], [7.075, 9.018, 23.497], [5.178, 7.376, 18.271], [8.825, 6.434, 22.398], [5.323, 1.182, 22.396], [3.636, 4.725, 19.792], [5.323, 6.432, 22.4], [5.294, 8.822, 19.852], [6.987, 4.79, 19.741], [7.197, 0.815, 18.368], [10.064, 8.114, 15.123], [1.214, 9.341, 15.392], [1.822, 10.313, 23.867], [0.061, 3.056, 18.475], [0.078, 5.025, 21.919], [1.725, 6.133, 20.276], [0.074, 9.021, 23.498], [1.823, 6.432, 22.403], [0.07, 10.275, 21.914], [1.758, 0.844, 20.309], [3.611, 3.241, 17.945], [3.572, 10.27, 21.912], [0.074, 3.768, 23.5], [7.075, 2.295, 22.108], [1.821, 2.619, 23.924], [5.307, 6.103, 20.254], [7.276, 0.053, 16.307], [0.13, 1.756, 14.582], [8.746, 3.691, 20.149], [8.825, 7.87, 23.925], [0.443, 0.453, 18.16], [5.323, 10.311, 23.869], [7.012, 9.925, 19.816], [0.075, 7.551, 22.108], [1.938, 3.605, 19.984], [2.817, 6.219, 12.63], [8.822, 10.311, 23.873], [3.542, 9.889, 19.863], [8.825, 1.183, 22.398], [3.574, 9.018, 23.496], [0.031, 9.848, 19.815], [1.824, 7.872, 23.927], [5.421, 0.885, 20.244], [8.936, 1.683, 16.766], [7.076, 10.268, 21.912], [3.573, 7.544, 22.111], [1.785, 8.787, 20.133], [3.503, 6.077, 18.324], [3.338, 8.623, 18.161], [5.358, 1.977, 18.441], [0.073, 2.303, 22.105], [1.877, 2.005, 18.651], [8.747, 7.196, 16.3], [7.075, 7.545, 22.109], [8.821, 5.061, 23.87], [1.806, 7.337, 18.662], [8.967, 0.878, 20.219], [8.716, 8.838, 19.965], [5.324, 2.619, 23.922], [3.57, 5.018, 21.916], [0.079, 4.658, 19.813], [5.27, 3.566, 19.898], [7.071, 5.019, 21.914], [3.573, 2.296, 22.109], [5.322, 5.06, 23.872], [3.572, 3.767, 23.5], [8.825, 2.619, 23.926], [1.821, 1.184, 22.394], [3.602, 0.798, 18.52], [5.324, 7.87, 23.923], [7.074, 3.767, 23.498], [1.824, 5.062, 23.879], [0.35, 0.498, 16.111], [3.786, 9.596, 15.944], [2.14, 1.472, 16.527], [8.919, 6.15, 19.964], [5.063, 7.464, 16.376], [4.727, 6.203, 11.929], [5.201, 4.716, 13.081], [9.219, 9.759, 15.976], [3.119, 3.118, 15.92], [9.161, 2.879, 15.139], [6.246, 7.082, 13.274], [8.612, 7.468, 18.32], [6.924, 6.16, 18.198], [5.448, 0.902, 16.594], [6.614, 9.258, 14.832], [8.72, 2.239, 18.709], [5.025, 3.712, 15.435], [7.882, 3.565, 13.768], [0.026, 8.278, 18.317], [9.475, 4.633, 15.982], [6.593, 5.782, 15.474], [7.054, 3.35, 18.191]]}, "structure_after_r2SCAN": {"cell_angstrom": [10.5, 10.5, 29.0], "elements": "Si O Si Si Si O O O O Si O O Si O O O O O Si O O Si O O Si Si O Si O Si O O O O Si O O Si O Si O O O Si Si O Si Si Si O Si O O O Si O O O O O O O O Si O O O O O Si O O O Hf Hf Hf Hf Hf Hf O Hf O Hf O O O O O Hf Hf O O O O Hf O O O Hf O O O O O Hf O O O O Hf Hf Hf Hf O O O O O O O O Hf O Hf O O O Hf O O O O Hf O O O O Hf O Hf O O Hf O Sn Sr O O O Sn O O Sn Sn O Sn O O O Sn O O O O Sr O", "tags": "1111011000111011111000110010011000100100011110010011110001100100001101111212212111112121222112222111121212112122121122111121122111221122222212221111111111111111111111", "positions_angstrom": [[9.605, 8.416, 11.844], [9.883, 10.013, 11.721], [5.677, 8.984, 10.843], [2.618, 7.83, 9.219], [8.864, 7.868, 6.232], [10.322, 2.255, 11.699], [1.805, 7.241, 10.487], [5.533, 2.681, 6.57], [7.373, 4.471, 5.93], [2.384, 2.802, 8.785], [0.316, 7.446, 12.501], [9.226, 4.034, 10.186], [4.593, 3.044, 13.616], [10.433, 10.126, 8.461], [3.137, 9.38, 9.235], [8.934, 1.148, 9.731], [9.061, 7.893, 10.42], [3.195, 1.591, 9.547], [7.913, 7.52, 9.287], [9.747, 3.645, 5.281], [7.304, 3.575, 8.374], [9.928, 2.061, 5.661], [4.52, 7.935, 11.236], [1.435, 3.563, 15.925], [4.35, 5.27, 8.69], [6.373, 3.944, 7.08], [0.407, 5.068, 17.819], [0.784, 9.171, 7.448], [3.167, 4.187, 8.57], [1.469, 6.395, 11.81], [0.73, 4.938, 11.592], [6.188, 0.344, 5.551], [8.029, 0.079, 7.396], [1.421, 7.861, 8.134], [0.136, 3.614, 10.837], [2.064, 2.247, 7.322], [4.922, 0.519, 7.904], [7.074, 1.732, 13.261], [10.311, 8.581, 6.311], [8.949, 4.845, 6.062], [3.718, 6.763, 8.769], [0.728, 6.016, 15.391], [8.619, 8.073, 13.178], [8.459, 4.584, 8.907], [4.051, 0.241, 9.248], [1.906, 10.106, 6.765], [2.13, 1.106, 6.189], [9.316, 1.018, 11.304], [5.07, 1.144, 6.403], [5.334, 5.141, 7.421], [6.926, 8.195, 13.318], [6.62, 9.248, 12.136], [5.118, -0.066, 10.421], [7.723, 5.933, 9.404], [7.746, 10.481, 5.791], [3.649, 1.097, 5.605], [9.071, 6.394, 5.557], [5.02, 5.103, 10.171], [5.513, 1.866, 12.958], [9.815, 1.931, 7.29], [0.899, 1.515, 5.19], [7.492, 0.779, 14.506], [9.45, 4.824, 7.619], [9.256, 0.728, 8.229], [8.181, 7.773, 7.717], [7.981, 8.925, 5.351], [3.07, 2.51, 13.706], [7.887, 1.249, 11.975], [8.751, 1.072, 5.073], [0.354, 4.678, 16.211], [6.597, 8.354, 9.661], [1.092, 3.148, 9.643], [7.011, 8.243, 17.695], [7.014, 8.31, 23.286], [5.09, 6.71, 18.045], [8.764, 5.726, 22.188], [5.262, 0.474, 22.185], [3.562, 4.061, 19.579], [5.262, 5.723, 22.189], [5.231, 8.146, 19.624], [6.929, 4.147, 19.525], [7.115, 0.2, 18.215], [10.049, 7.555, 14.918], [1.174, 8.752, 15.215], [1.761, 9.605, 23.656], [-0.018, 2.403, 18.287], [0.017, 4.317, 21.708], [1.673, 5.454, 20.064], [0.013, 8.313, 23.287], [1.762, 5.724, 22.192], [0.01, 9.566, 21.703], [1.692, 0.162, 20.092], [3.533, 2.612, 17.745], [3.511, 9.562, 21.701], [0.013, 3.06, 23.289], [7.014, 1.587, 21.897], [1.76, 1.911, 23.713], [5.243, 5.426, 20.03], [7.219, -0.496, 16.165], [-0.006, 1.184, 14.398], [8.68, 3.029, 19.986], [8.764, 7.162, 23.714], [0.396, -0.19, 17.942], [5.262, 9.603, 23.658], [6.936, 9.251, 19.611], [0.014, 6.843, 21.897], [1.873, 2.93, 19.783], [2.823, 6.19, 12.636], [8.761, 9.603, 23.662], [3.476, 9.228, 19.645], [8.764, 0.475, 22.187], [3.513, 8.31, 23.286], [-0.025, 9.187, 19.597], [1.763, 7.164, 23.716], [5.338, 0.194, 20.045], [8.841, 1.072, 16.609], [7.015, 9.56, 21.702], [3.512, 6.836, 21.9], [1.722, 8.114, 19.92], [3.431, 5.423, 18.109], [3.274, 7.98, 17.938], [5.274, 1.34, 18.267], [0.012, 1.594, 21.894], [1.811, 1.351, 18.447], [8.696, 6.624, 16.059], [7.014, 6.837, 21.898], [8.76, 4.352, 23.659], [1.747, 6.688, 18.456], [8.919, 0.204, 20.012], [8.651, 8.168, 19.744], [5.263, 1.911, 23.711], [3.509, 4.31, 21.706], [0.019, 4.0, 19.61], [5.199, 2.903, 19.704], [7.01, 4.311, 21.703], [3.512, 1.588, 21.898], [5.261, 4.352, 23.661], [3.512, 3.059, 23.289], [8.764, 1.911, 23.715], [1.76, 0.476, 22.184], [3.533, 0.159, 18.321], [5.263, 7.162, 23.712], [7.013, 3.058, 23.287], [1.763, 4.354, 23.668], [0.297, -0.086, 15.903], [3.758, 8.931, 15.697], [2.09, 0.868, 16.298], [8.855, 5.48, 19.716], [4.987, 6.808, 16.152], [4.705, 6.046, 11.895], [5.027, 4.445, 12.984], [9.16, 9.199, 15.751], [3.044, 2.537, 15.725], [9.06, 2.312, 15.038], [6.318, 6.728, 13.018], [8.544, 6.84, 18.081], [6.869, 5.538, 17.977], [5.374, 0.335, 16.412], [6.485, 8.728, 14.749], [8.646, 1.601, 18.555], [4.905, 3.234, 15.252], [7.72, 3.16, 13.815], [-0.038, 7.641, 18.085], [9.38, 4.051, 15.878], [6.594, 5.23, 15.226], [6.996, 2.721, 18.007]]}, "run_times": ["melt and quench of 2 cells with the learned potential PET-MAD, 64 runs (166 atoms): 2,169 to 5,450 s each on 4 vCPUs (AMD EPYC, Intel Xeon).", "r²SCAN relaxation, 127 runs (166 atoms): 110 to 1,096 s each on 16 vCPUs (AMD EPYC, Intel Xeon).", "HSE06 single point, 4 runs (166 atoms): 696 to 1,161 s each on 16 vCPUs (Intel Xeon)."]}